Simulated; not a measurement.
{"formula": "Cs2Rb3Br3F2", "space_group": "I4/mmm", "property": "refractive index and optical absorption", "method": {"name": "r²SCAN+rVV10 by independent particles, moved to HSE06's gap, without excitons, local fields, phonons or spin–orbit coupling", "program": "dft", "known_error": "In our tests on 54 crystals with direct gaps over 1.2 eV, it missed the refractive index measured below the gap by 3% on average, while Abbe numbers were about a quarter too high, and absorption near the edge was often only half the measured."}, "notes": ["The onsets rest on HSE06's gap, which is too narrow in such halides, and leave out excitons, which lower a real edge and so take back part of that error. In our tests on five, that gap lay from 1.5 eV under the measured edge of absorption to 0.3 above it.", "The remaining notes are on the crystal's structure and ground state.", "The gap of a halide in r²SCAN+rVV10 is typically 25 to 35% too narrow, by our tests."], "caution": "Some of these results are doubtful; see the notes after them.", "structure": {"cell": {"a": 5.189, "c": 27.71}, "sites": [["Cs", "4d", 0, 0.5, 0.25], ["Rb", "2a", 0, 0, 0], ["Rb", "4e", 0, 0, 0.3807], ["Br", "2b", 0, 0, 0.5], ["Br", "4e", 0, 0, 0.1296], ["F", "4e", 0, 0, 0.2882]], "relaxed_in": "r²SCAN+rVV10", "starting_structure": "a calculated one from the Alexandria database"}, "values": {"refractive_index_at_long_wavelengths": 1.56, "electronic_permittivity": 2.44, "refractive_index_at_589_nm": 1.58, "refractive_index_at_589_nm_by_polarisation": {"across c": 1.59, "along c": 1.58}, "birefringence_at_long_wavelengths": 0.004, "birefringence_at_589_nm": 0.005, "abbe_number": 40, "onset_of_direct_absorption_at_1_per_μm_eV": 5.26, "onset_above_band_gap_eV": 0.03, "onset_of_direct_absorption_at_10_per_μm_eV": 6.23, "direct_absorption_at_589_nm_per_μm": 0, "efficiency_of_an_ideal_solar_cell_0.5_μm_thick_by_direct_absorption_percent": 0.0}, "ground_state": {"method": "r²SCAN+rVV10", "program": "dft", "energy_above_hull_meV_per_atom": 83, "magnetic_order": "none"}, "notes_on_the_results": {"notes": ["Every transition is moved up by 0.66 eV, which makes the least direct gap 5.23 eV, as in HSE06. That is also its band gap.", "The transition across r²SCAN+rVV10's least direct gap, at Γ, is allowed: its Kane energy 2|p|²/m is 2.34 eV, as a mean over polarisations (3.5 across c and 0.00 along c). That is summed over the 4 transitions within about 0.03 eV of the lowest. Another strong transition lies only 0.07 eV higher, and isn't counted.", "The polarisations' onsets lie close together: their spread, from where one reaches 1 per μm to where all do, is 0.06 eV.", "Up to 12 eV, the mean ε₂, smoothed by 0.1 eV, has peaks of 3.1 at 7.5 eV and 2.3 at 10.2 eV.", "Spin–orbit coupling, which is left out, narrows the least direct gap by 0.16 eV, and may move the onsets by as much."]}, "run_times": {"this_property": ["HSE06 single point with band energies (10 atoms, 25 k-points, bands at 4 k-points): 8 s on 16 vCPUs (AMD EPYC).", "r²SCAN+rVV10 single point with independent-particle optics (10 atoms, 49 k-points, 104 bands, k·p interpolation between the k-points): 37 s on 4 vCPUs (Intel Xeon).", "r²SCAN+rVV10 single point with independent-particle optics (10 atoms, 49 k-points, 1 k-point for the optics, 34 empty bands): 37 s on 4 vCPUs (Intel Xeon).", "Together these used 7.1 vCPU-minutes."]}}